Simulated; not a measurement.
{"formula": "Fe3Pt", "space_group": "I4/mmm", "property": "orbital make-up of the electronic states", "method": {"name": "r²SCAN, with Löwdin's projections of the states", "program": "our DFT code", "known_error": "In our tests on 61 crystals, our DFT code and VASP agreed within 0.05 eV on a centre and 1 point on a share nine times in ten, but another choice of orbitals often changes a share by 10 to 60% of itself, and typically moves a centre by 0.1 eV, or by 0.3 for an early metal's d and 0.7 for a metal's p."}, "notes": ["Our DFT code projects the states on free atoms' orbitals, made orthogonal by Löwdin's method, and our own script averages over energy, so counts and shares are approximate.", "A shell's centre is the mean energy of the middle 80% of its filled states, over all its element's atoms, and its marks are the means around their 10% and 90% points. Its count includes its share of the bonds, so a formally empty shell has one too.", "Energies are from the Fermi level, and states are counted down to −12 eV. A shell may have gaps between its marks, so its centre is a mean and needn't be a level. Weight in a distant band can pull a mark far out, and the centre too.", "Densities of states are of both spins, and are converged to about 5%, except beside narrow peaks and in dips. Those at the Fermi level are averaged over about 0.1 eV, so beside a steep edge they take in its tail.", "The rest of the states lies in shells that aren't named, such as most elements' outer s, or in no orbital, as between the atoms. Most metals' empty p shells aren't projected on, so their neighbours' counts and shares take in part of that weight.", "These states are calculated without spin–orbit coupling, which would split Pt 5d.", "The remaining notes are on the crystal's structure and ground state.", "r²SCAN puts the magnetic metals Cr, Fe and Co too low in energy beside many of their compounds, so one that has been made can seem unstable, most of all where that element is among its competing phases.", "r²SCAN can give a metal moments that are too large, or that the real one lacks, and can choose the wrong order."], "caution": "The crystal's structure or ground state is in some doubt; see the notes after the results.", "values": {"filled_shells": {"Fe 3d": {"electrons_per_atom": 6.6, "centre_eV": -2.99, "lower_mark_eV": -5.3, "upper_mark_eV": -0.9}, "Pt 5d": {"electrons_per_atom": 9.0, "centre_eV": -4.04, "lower_mark_eV": -5.8, "upper_mark_eV": -1.6}}, "states_at_the_fermi_level_per_eV_per_atom": 0.51, "mean_states_per_eV_per_atom_in_ranges_from_the_fermi_level": {"−1.5 to 0 eV": 0.97, "−0.3 to 0 eV": 0.55, "0 to 0.3 eV": 0.57, "0 to 1.5 eV": 0.82}, "shares_at_the_fermi_level_percent": {"Fe 3d": 68, "Pt 5d": 10, "the rest": 22}, "states_at_the_fermi_level_per_eV_per_atom_of_its_element": {"Fe 3d": 0.47, "Pt 5d": 0.2}}, "structure": {"cell": {"a": 3.618, "c": 8.023}, "sites": [["Fe", "2a", 0, 0, 0], ["Fe", "4d", 0, 0.5, 0.25], ["Pt", "2b", 0, 0, 0.5]], "relaxed_in": "r²SCAN", "starting_structure": "a calculated one from the Open Quantum Materials Database"}, "ground_state": {"method": "r²SCAN", "program": "our DFT code", "energy_above_hull_meV_per_atom": 49, "magnetic_order": "ferromagnetic"}, "notes_on_the_results": {"notes": ["Within 1.5 eV of the Fermi level the density of states, per eV and atom and averaged over about 0.1 eV, is highest (1.88) at the lower end of that range. Within 1.5 eV of the Fermi level it is lowest (0.51) at the Fermi level.", "The remaining notes are on the crystal's structure and ground state.", "The crystal lies 49 meV per atom above another structure of this formula, one from Alexandria in space group Pm-3n."]}, "run_times": {"this_property": ["Our DFT code, r²SCAN single point with density of states (4 atoms, 11×11×11 k-mesh, 20×20×20 k-mesh for the density of states, spin-polarised): 17 s on 16 vCPUs (AMD EPYC)."]}}